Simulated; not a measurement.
{"step": "CH3OH* → CH3O* + H*", "face": "Ir(111)", "about": "Part of a network of reactions for the thermal atomic layer deposition of Ir on itself. The slab was cut from the crystal at rev-vdW-DF2's lattice (a = 3.859 Å), and is 11.1 Å thick, with its lowest 67% of atoms held. In rev-vdW-DF2's tests of this slab with Cl, CO and an adatom, a finer k-mesh than the energies' moved an energy of adsorption by up to 0.02 eV (1.0%), a wider cell (where the site was the same) by 0.05 eV (2.3%), and more held layers by 0.06 eV (2.9%), where the percentages are of those energies' mean size.", "method": "Plane-wave PAW DFT in our DFT code. rev-vdW-DF2 made the structures and vibrations, from starts that learned potentials proposed, and r²SCAN+rVV10, optB88-vdW and RPBE are single points on those structures. optB88-vdW is close kin to rev-vdW-DF2, so their agreement shows little, and RPBE has no dispersion, so it binds large fragments too weakly. A star marks what is adsorbed. Each fragment is alone in its cell on a clean face, where a film that grows is crowded and rough. Energies are electronic, with no zero-point energy unless they say so. The slab is Ir96, with its lowest 64 atoms held, in a cell of 1.03 nm² by 27.5 Å, with a dipole correction. Its k-mesh is 2×2 shifted for structures and 3×3 shifted for energies, which are extrapolated from a Gaussian smearing of 0.2 eV. Each energy had a search for lower electronic states. rev-vdW-DF2's also tested for a magnet, and the other methods have spin only where it found one. Wavenumbers are with the slab held still, so by the reduced mass the stretch of a bond to one of its atoms is too low, by up to about half where that atom is much the lighter. Reactants and products are each at their lowest found, and apart, from runs that aren't among those timed here. Free molecules and solids were relaxed in rev-vdW-DF2 too, in cells and meshes of their own, and each method has one cutoff for them and the slab. Atoms count as bonded within 1.22 times the sum of their covalent radii plus 0.1 Å, and hollows of different stacking aren't told apart.", "search": "The learned potential PET-MAD began 18 scans and 40 guesses with the bonds half made, and refined the lowest, which it also tried at 24 other places. DFT tried 1 of the lowest paths, and a lower one may exist. Moves between sites and conformers are taken to be faster than the step. One calculator jumped between all these structures, which is the likely cause of any warning on its trajectory's energy.", "known_errors": ["Against 15 barriers of small molecules on Ru, Rh, Ir and NiAl, derived from measurements (three are those of functionals that match molecular beams, one of them RPBE), the mean absolute error was 0.41 eV (46% of the mean size) in rev-vdW-DF2, 0.50 (55%) in r²SCAN+rVV10, 0.35 (39%) in optB88-vdW and 0.16 (18%) in RPBE. On average rev-vdW-DF2 put the 7 from the gas 0.56 eV (77%) too low, the 5 splittings on the surface 0.29 eV (31%) too low and the 3 recombinations 0.28 eV (22%) too high. In rev-vdW-DF2, 29 differences between them of over 0.2 eV (0.87 on average) were 58% off, and 86% had the right sign. So rev-vdW-DF2 missed our pass mark (0.2 eV and 25%, with differences under 50% off and 85% right in sign). RPBE met it. Trends between faces are barely tested. No measured case had a halogen, a precursor or a large ligand, or was on Mo or a silicide.", "A random 162 steps were searched again on PET-MAD alone, about three times as hard and from another seed. In rev-vdW-DF2 its top was over 0.1 eV lower (about 14% of a typical barrier) in 24, and that much higher in 11. Only 10 of the lower ones were converged saddles that lead to the products, and those were at most 0.5 eV lower.", "As a test of the program alone, VASP made r²SCAN+rVV10 single points on the same structures for 1099 steps of smaller fragments without spin. Its barriers differed from our DFT code's by a mean 0.004 eV (0.6% of their mean size), and by at most 0.03."], "outcome": "The top is a saddle that was converged on DFT's forces, with a negative curvature along its mode. DFT relaxations from its two sides gave the structures before and after it. Those could stop at 0.05 eV/Å, so either may be a shelf and no true minimum.", "top_above_the_reactants_eV": {"rev-vdW-DF2": 0.7, "r²SCAN+rVV10": 0.77, "optB88-vdW": 0.73, "RPBE": 0.81, "range": "0.11 eV, 15% of their mean size (0.07 eV without RPBE)"}, "top_above_the_free_molecule_eV": {"rev-vdW-DF2": 0.0, "r²SCAN+rVV10": -0.13, "optB88-vdW": 0.01, "RPBE": 0.77, "range": "0.90 eV, 396% of their mean size (0.14 eV without RPBE)", "signs": "differ, but only by RPBE's"}, "reaction_energy_eV": {"rev-vdW-DF2": 0.16, "r²SCAN+rVV10": 0.09, "optB88-vdW": 0.17, "RPBE": 0.36, "range": "0.27 eV, 138% of their mean size (0.08 eV without RPBE)", "signs": "agree"}, "rates": {"about": "By transition-state theory, at kT/h over the highest in free energy of the top and the two sides, with no tunnelling, diffusion or count of equivalent paths. Where two fragments meet, a constant is per site, and is to be multiplied by both coverages. The adsorbate's atoms vibrate harmonically on a rigid slab, with imaginary modes and those under 50 cm⁻¹ raised to that, which understates the entropy of what is loosely bound.", "°C": [200, 300, 400], "forward": {"rev-vdW-DF2_zero_point_change_to_the_top_eV": -0.21, "rev-vdW-DF2_prefactor_over_the_top_at_300_°C_per_s": "1.6e+12", "log10_rate_constant_per_s": {"rev-vdW-DF2": [6.9, 7.8, 8.5], "r²SCAN+rVV10": [6.2, 7.3, 8.0], "optB88-vdW": [6.6, 7.6, 8.3], "RPBE": [5.7, 6.9, 7.7], "range": [1.2, 0.9, 0.8], "range_without_RPBE": [0.7, 0.5, 0.5]}}, "backward": {"rev-vdW-DF2_zero_point_change_to_the_top_eV": -0.08, "rev-vdW-DF2_prefactor_over_the_top_at_300_°C_per_s": "3.6e+12", "log10_rate_constant_per_s": {"rev-vdW-DF2": [7.6, 8.5, 9.1], "r²SCAN+rVV10": [6.2, 7.3, 8.1], "optB88-vdW": [7.4, 8.3, 9.0], "RPBE": [8.6, 9.3, 9.8], "range": [2.4, 2.0, 1.7], "range_without_RPBE": [1.4, 1.2, 1.0]}}, "from_the_gas": {"about": "Of an ideal gas that is trapped at every collision, and then either leaves or takes this step, on 15 sites a nm².", "collisions_per_site_and_s_at_10_Pa": [14000.0, 13000.0, 12000.0], "log10_chance_per_collision": {"rev-vdW-DF2": [-2.7, -2.9, -2.9], "r²SCAN+rVV10": [-1.4, -1.7, -2.0], "optB88-vdW": [-2.8, -2.9, -3.0], "RPBE": [-10.9, -9.6, -8.7], "range": [9.5, 7.9, 6.7], "range_without_RPBE": [1.4, 1.2, 1.0]}}}, "in_rev-vdW-DF2": {"apart": {"CH3OH*": "O to 1 Ir", "CH3O*": "O to 3 Ir", "H*": "H to 1 Ir"}, "along_the_path": {"before": {"eV_against_the_top_on_the_structures_mesh": -0.71, "parting_O5–H6_Å": 0.98, "bonded": "O to 1 Ir"}, "top": {"eV_against_the_top_on_the_structures_mesh": 0.0, "parting_O5–H6_Å": 1.46, "bonded": "O to 1 Ir; H to 1 Ir"}, "after": {"eV_against_the_top_on_the_structures_mesh": -0.47, "parting_O5–H6_Å": 2.9, "bonded": "O to 1 Ir; H to 1 Ir"}}, "at_the_top": {"bonds_to_the_slab_Å": {"O5–Ir(s)": [2.08], "H6–Ir(s)": [1.75]}, "own_bonds_Å": {"C1–H2": 1.11, "C1–H3": 1.1, "C1–H4": 1.1, "C1–O5": 1.42}, "bader_charge_e": -0.17, "bader_charges_e": {"C1": 0.47, "H2": 0.01, "H3": 0.03, "H4": 0.03, "O5": -0.92, "H6": 0.2}, "work_function_eV": {"clean": 5.75, "with_it": 5.37}, "d_band_centre_of_the_bonded_atoms_when_clean_eV": -2.13, "largest_move_of_a_slab_atom_Å": 0.07, "wavenumbers_cm-1": "931i 81 118 218 247 279 413 703 973 1100 1118 1143 1390 1401 1410 2801 2935 2987", "structure_Å": "C1 0.00 0.00 2.92; H2 -1.05 -0.10 2.57; H3 0.26 1.07 2.91; H4 0.08 -0.40 3.94; O5 0.89 -0.73 2.09; H6 0.23 -1.91 1.53; Ir(s) 1.01 -0.25 0.07; Ir(s) -0.37 -2.64 0.06"}}, "notes": ["No barrier was sought between the gas and its adsorbed state."], "run_times": ["a search for a fragment's poses with the learned potential PET-MAD (102 atoms): 256 s on 16 vCPUs (AMD EPYC).", "a search for a step's saddles with the learned potential PET-MAD (102 atoms): 408 s on 16 vCPUs (AMD EPYC).", "rev-vdW-DF2 search for a saddle and its ends in our DFT code, with the learned potential PET-MAD choosing the steps (102 atoms): 659 s on 16 vCPUs (AMD EPYC).", "rev-vdW-DF2 relaxation of a slab in our DFT code (96 atoms): 58 s on 16 vCPUs (AMD EPYC).", "rev-vdW-DF2 single point on a slab in our DFT code, with a search for lower electronic states, 3 runs (96 to 102 atoms): 30 to 457 s each on 16 vCPUs (AMD EPYC).", "r²SCAN+rVV10 single point on a slab in our DFT code, with a search for lower electronic states, 2 runs (96 to 102 atoms): 202 to 206 s each on 16 vCPUs (AMD EPYC).", "optB88-vdW single point on a slab in our DFT code, with a search for lower electronic states, 2 runs (96 to 102 atoms): 52 to 77 s each on 16 vCPUs (AMD EPYC).", "RPBE single point on a slab in our DFT code, with a search for lower electronic states, 2 runs (96 to 102 atoms): 39 to 62 s each on 16 vCPUs (AMD EPYC).", "rev-vdW-DF2 force constants of an adsorbate by finite differences in our DFT code (102 atoms): 715 s on 16 vCPUs (AMD EPYC)."]}